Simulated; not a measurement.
{"formula": "BaAu2As4", "space_group": "Fddd", "property": "Bader charges", "method": {"name": "r²SCAN+rVV10, with Bader's analysis of the density", "program": "our DFT code", "known_error": "In our tests on over 100 crystals, our DFT code's and VASP's mean charges of an element differed by 0.01 e in the median, and by about 0.3 e at most, in perchlorates, where our DFT code's match a calculation with all the electrons."}, "notes": ["A Bader charge is not an oxidation state: in a salt it's usually smaller, and in an alloy it also counts how the atoms share the space.", "Our own script averages the atoms' charges, and gives any maximum of the density on a bond between two like atoms of a non-metal or metalloid to those atoms.", "The values leave out spin–orbit coupling."], "caution": "The crystal's structure or ground state is in some doubt; see the notes after the results.", "values": {"mean_charges_e": {"Ba": 1.47, "Au": -0.42, "As": -0.16}, "mean_basin_volumes_Å3": {"Ba": 27.0, "Au": 27.5, "As": 23.1}}, "structure": {"origin_choice": 2, "cell": {"a": 6.752, "b": 9.233, "c": 22.388}, "sites": [["Ba", "8a", 0.125, 0.125, 0.125], ["Au", "16g", 0.125, 0.125, 0.291], ["As", "32h", 0.0563, 0.0023, 0.5519]], "relaxed_in": "r²SCAN+rVV10", "starting_structure": "a calculated one, made by putting other elements into a structure from the Materials Project or the Crystallography Open Database and relaxing it with the learned potential PET-OMat"}, "ground_state": {"method": "r²SCAN+rVV10", "program": "our DFT code", "energy_above_hull_meV_per_atom": 0, "magnetic_order": "none"}, "notes_on_the_results": {"notes": ["The remaining notes are on the crystal's structure and ground state.", "In r²SCAN+rVV10, a gap as narrow as this crystal's is often half the real one, or less."]}, "run_times": {"this_property": ["Our DFT code, r²SCAN+rVV10 single point with Bader charges (14 atoms, 135 k-points): 16 s on 16 vCPUs (AMD EPYC)."]}}